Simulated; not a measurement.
{"formula": "Cs3NdMo3O12", "space_group": "Pnma", "property": "relaxed structure and formation energy", "method": {"name": "r²SCAN", "program": "our DFT code", "known_error": "On compounds of trivalent lanthanides with 4f in the core in our tests, it missed measured volumes by 1.5% and five formation enthalpies by 0.1 eV per atom on average. Its competing phases and elements may have used any of our builds. Put on one zero, their energies agreed within 0.13 meV per atom in nine of ten, but about one magnetic run in fifty ended in another state."}, "notes": ["The hull is built from a list of measured and predicted phases of these elements, in the same method. Most of those were relaxed by a learned potential and then loosely by DFT, which in a few left the potential's cell as it was.", "A label such as Cs1 counts that element's sites, in the structure's order.", "The formation energy is relative to bcc Cs, double hcp Nd, bcc Mo and O₂ molecules.", "Our list of phases has no other structure of this formula, so none was compared.", "Nd is calculated as trivalent, with its 4f electrons held in the core, so their moment and levels are left out. Its PAW file is pslibrary's, regenerated with an added f projector that was set by agreement with VASP.", "Holding 4f in the core leaves false steps in formation energy from one lanthanide to the next. In our tests against measurement, and relative to La₂O₃, the sesquioxides in plain r²SCAN are bound too weakly by 0.4 eV for each Pr, 0.25 for Nd and 0.1 for Sm, and too strongly by up to 0.1 for Tb to Er and 0.2 for Tm. Gd's and Lu's, with 4f in the valence, are 0.15 and 0.2 too weak on that scale. The steps are smaller in alloys. The energy above the hull mostly cancels these steps. A frozen 4f shell overstates the lanthanides' contraction. In our r²SCAN tests against measured cells, insulators' volumes were typically 2% too large with Pr or Nd and 1 to 2% too small with Dy to Tm, against 0.5% too large with Y, La or Lu.", "The gap in r²SCAN is usually too narrow, but the 4f levels that are left out, above all Pr's and Tb's, can really lie inside a wide gap, and make the real one narrower still."], "structure": {"cell": {"a": 9.298, "b": 6.384, "c": 25.815}, "sites": [["Cs", "4c", 0.0242, 0.25, 0.093], ["Cs", "4c", 0.0976, 0.25, 0.6822], ["Cs", "4c", 0.1923, 0.25, 0.2587], ["Nd", "4c", 0.3165, 0.25, 0.96], ["Mo", "4c", 0.1142, 0.25, 0.8251], ["Mo", "4c", 0.2588, 0.25, 0.5254], ["Mo", "4c", 0.4804, 0.25, 0.1012], ["O", "4c", 0.0692, 0.25, 0.5165], ["O", "4c", 0.1416, 0.25, 0.8939], ["O", "4c", 0.2804, 0.25, 0.7921], ["O", "4c", 0.3006, 0.25, 0.5909], ["O", "4c", 0.3393, 0.25, 0.0554], ["O", "4c", 0.4035, 0.25, 0.1632], ["O", "8d", 0.0218, 0.0225, 0.8052], ["O", "8d", 0.0868, 0.02, 0.4039], ["O", "8d", 0.1692, 0.526, 0.9936]], "relaxed_in": "r²SCAN", "before_relaxation": {"source": "a measured one from the Crystallography Open Database", "space_group": "Pnma", "cell": {"a": 9.177, "b": 6.363, "c": 25.842}, "sites": [["Cs", "4c", 0.0233, 0.25, 0.0931], ["Cs", "4c", 0.1067, 0.25, 0.6814], ["Cs", "4c", 0.1895, 0.25, 0.2595], ["Nd", "4c", 0.3154, 0.25, 0.9592], ["Mo", "4c", 0.1121, 0.25, 0.8251], ["Mo", "4c", 0.2603, 0.25, 0.525], ["Mo", "4c", 0.4793, 0.25, 0.1011], ["O", "4c", 0.0679, 0.25, 0.5168], ["O", "4c", 0.1393, 0.25, 0.8936], ["O", "4c", 0.2807, 0.25, 0.7924], ["O", "4c", 0.3044, 0.25, 0.59], ["O", "4c", 0.3381, 0.25, 0.055], ["O", "4c", 0.3993, 0.25, 0.1626], ["O", "8d", 0.0193, 0.0233, 0.8055], ["O", "8d", 0.0875, 0.0193, 0.4042], ["O", "8d", 0.1686, 0.5265, 0.9934]]}}, "values": {"formation_energy_eV_per_atom": -2.497, "energy_above_hull_meV_per_atom": 3, "band_gap_eV": 4.2, "gap_is_direct": true, "least_direct_gap_eV": 4.2, "density_g_per_cm3": 4.43, "volume_Å3_per_atom": 20.16, "magnetic_order_without_4f_moments": "none", "dimensions_of_bonding": 3, "is_polar": false, "nearest_neighbours_Å": {"Mo–O": 1.74, "Nd–O": 2.36, "Cs–O": 3.02}, "neighbours": {"Cs1": "12 O at 3.09 to 3.97 Å and 5 Mo (1 at 3.93, 2 at 4.04 and 2 at 4.16 Å) [2 more O at 4.32 Å]", "Cs2": "9 O at 3.02 to 3.56 Å [3 more O at 4.22 to 4.29 Å]", "Cs3": "8 O at 3.12 to 3.40 Å", "Nd": "7 O at 2.36 to 2.47 Å", "Mo1, Mo2 and Mo3": "4 O at 1.74 to 1.80 Å [MoO₄ tetrahedron]", "O1": "1 Mo at 1.78 Å and 1 Nd at 2.43 Å", "O2 and O9": "1 Mo at 1.78 to 1.80 Å, 1 Nd at 2.36 to 2.40 Å and 2 Cs at 3.21 to 3.56 Å", "O3 and O7": "1 Mo at 1.76 Å and 4 Cs at 3.02 to 3.56 Å", "O4": "1 Mo at 1.74 Å and 3 Cs (1 at 3.02 and 2 at 3.58 Å)", "O5 and O8": "1 Mo at 1.77 to 1.78 Å, 1 Nd at 2.42 to 2.47 Å and 1 Cs at 3.09 to 3.29 Å", "O6": "1 Mo at 1.75 Å and 5 Cs (4 at 3.15 to 3.36 and 1 at 3.97 Å)"}, "shortest_distances_of_other_pairs_Å": {"Nd–Mo": 3.68, "Cs–Mo": 3.69}, "lowest_mixture_of_other_formulas": [{"formula": "CsNdMo2O8", "space_group": "P2/c", "share_of_atoms": 0.632, "formation_energy_eV_per_atom": -2.623, "structure_is_from": "the Materials Project"}, {"formula": "Cs2MoO4", "space_group": "Pnma", "share_of_atoms": 0.368, "formation_energy_eV_per_atom": -2.291, "structure_is_from": "the Materials Project"}], "energy_above_that_mixture_meV_per_atom": 3}, "measured": ["Measured at an unlisted temperature: a = 9.177 Å, b = 6.363 Å and c = 25.842 Å (Kristallografiya 36, 342, 1991; COD 1536618). The relaxed volume is 1.6% larger. In the measured cell, the relaxed fractional coordinates put every atom within 0.09 Å of its measured place.", "Measured: volume 19.86 Å³/atom (diffraction)."], "notes_on_the_results": {"notes": ["DFT reaches this structure both by itself and after a learned potential has taken the relaxation's first steps. No distortion of lower symmetry was looked for, except any that an order of spins or orbitals brings, so the crystal may be unstable against one.", "Through its 7 O, Nd shares corners with 7 Mo. Through its 4 O, Mo1 shares a corner with 1 Nd. Through their 4 O, Mo2 and Mo3 each share corners with 3 Nd. That count leaves out Cs.", "The relaxed crystal is itself among the listed phases, one from the Materials Project, and the Materials Project or the COD lists a sample in its space group.", "No moments survive from a start with parallel spins.", "The band gap is direct, at Γ."]}, "run_times": {"relaxation_and_ground_state": ["The learned potential PET-OMat, first guess at the structure, which DFT may not use (76 atoms): 16 s on 4 vCPUs (Intel Xeon).", "Our DFT code, r²SCAN single point, 3 runs (76 atoms): from 58 s to 2.5 min (both of those: 8 k-points, spin-polarised) on 4 vCPUs, summing to 5.4 min.", "Our DFT code, r²SCAN relaxation, 2 runs (76 atoms): 46 s (8 k-points, 7 steps) and 82 s (9 k-points, 5 steps) on 16 vCPUs.", "Our DFT code, r²SCAN single point with band energies, 2 runs (76 atoms, 8 k-points): 4 s (bands at 8 k-points) and 5 s (bands at 36 k-points) on one H100 GPU.", "Together these used 57 vCPU-minutes and 9 s of an H100."]}}